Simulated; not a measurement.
{"formula": "BaAgTeF", "space_group": "P4/nmm", "property": "point defect", "of": {"defect": "Te vacancy"}, "method": {"name": "DD-RSH-CAM supercell at one k-point, with the atoms held where r²SCAN+rVV10 left them after a search in PBEsol, and corrected for its size", "program": "VASP 6.6.1, with our DFT code for the band gap and the permittivities, and pydefect 0.10.1 for the correction", "known_error": "Seven anion vacancies' levels were 0.2 eV from measured ones on average."}, "notes": ["Charges from +2 to −4 were calculated, in a supercell of 48 atoms whose images lie 10.1 Å apart. There, at one mean-value k-point, away from Γ, VASP relaxed 20 defect structures with PBEsol, and then, with r²SCAN+rVV10, the best at each charge that the defect held. A relaxation stops, often at its first step in the second functional, once it is predicted to gain under 4 meV more in the first or 8 meV in the second, and that gain is counted. One that runs out of steps may have up to 50 meV left. The size correction (after Kumagai and Oba) uses a static permittivity of 12.3 to 13.2 by axis.", "VASP then ran DD-RSH-CAM on seven of the defect's structures and on the perfect cell, with the atoms held. Those are the states that were stable in r²SCAN or might become so, and the hybrid hasn't tested any other charge. The valence-band top is the perfect cell's highest level, moved by r²SCAN's step from its k-point to the true top, and the gap of 3.1 eV is DD-RSH-CAM's by our DFT code. These values leave out spin–orbit coupling, which narrows the ground state's gap by 0.20 eV. DD-RSH-CAM's share of exact exchange falls from 100% at short range to 18% at long range, which is the inverse of the crystal's electronic permittivity, and is half way between at 0.4 Å.", "The remaining notes are on the crystal's structure and ground state.", "r²SCAN+rVV10 puts Cu's and Ag's filled d levels too high, so such a compound's gap is typically 0.6 to 1.1 eV too narrow, and can close.", "With spin–orbit coupling a gap in r²SCAN+rVV10 is usually too narrow, so it needn't be nearer the real one than the gap without."], "caution": "Some of these results are doubtful; see the notes after them.", "values": {"host_band_gap_eV": 3.11, "stable_charges": [2, 1, 0, -1, -2], "transition_levels": [{"charges": "+2/+1", "above_valence_band_eV": 0.84, "below_conduction_band_eV": 2.27}, {"charges": "+1/0", "above_valence_band_eV": 0.85, "below_conduction_band_eV": 2.26}, {"charges": "0/-1", "above_valence_band_eV": 2.6, "below_conduction_band_eV": 0.51}, {"charges": "-1/-2", "above_valence_band_eV": 2.67, "below_conduction_band_eV": 0.44}]}, "structure": {"origin_choice": 2, "cell": {"a": 4.529, "c": 9.544}, "sites": [["Ag", "2a", 0.75, 0.25, 0], ["Ba", "2c", 0.25, 0.25, 0.3538], ["Te", "2c", 0.25, 0.25, 0.8129], ["F", "2b", 0.75, 0.25, 0.5]], "relaxed_in": "r²SCAN+rVV10", "starting_structure": "a calculated one from the Materials Project"}, "ground_state": {"method": "r²SCAN+rVV10", "program": "our DFT code", "energy_above_hull_meV_per_atom": 0, "magnetic_order": "none"}, "notes_on_the_results": {"notes": ["As the Fermi level rises through the gap, the defect's charge goes from +2 to +1, then 0, then −1, then −2. (+2/+1) lies 0.84 eV above the valence-band top and 2.27 eV below the conduction-band bottom. (+1/0) lies 0.85 eV above the valence-band top and 2.26 eV below the conduction-band bottom. (0/−1) lies 2.60 eV above the valence-band top and 0.51 eV below the conduction-band bottom. (−1/−2) lies 2.67 eV above the valence-band top and 0.44 eV below the conduction-band bottom.", "Counting from the valence-band top, the study from r²SCAN+rVV10's energies, in HSE06's gap of 2.5 eV, has (+2/+1) at 0.29 eV; (+1/0) at 0.37 eV; (0/−1) at 2.09 eV; (−1/−2) at 2.21 eV. That puts (+2/+1) 2.23 eV, (+1/0) 2.15 eV, (0/−1) 0.43 eV and (−1/−2) 0.31 eV below HSE06's conduction-band bottom.", "At a charge of +2, its 4 nearest Ag (at first 2.88 Å away) move about 0.5 Å outwards. At a charge of +1, with one unpaired electron, its 4 nearest Ag (at first 2.88 Å away) move about 0.25 Å inwards. At a charge of 0, its 4 nearest Ag (at first 2.88 Å away) move about 0.4 Å inwards. At a charge of −1, with one unpaired electron and 51% of the atoms' spin on three Ag, one Ag atom nearby moves 2.6 Å, into the empty site, and then has 3 Ag at 2.70 to 2.76 Å and 4 Ba at 3.52 to 3.79 Å. At a charge of −2, with two unpaired electrons and 52% of the atoms' spin on four Ag, one Ag atom nearby moves 2.9 Å, into the empty site, and then has 3 Ag at 2.73 to 2.76 Å and 4 Ba at 3.41 to 3.51 Å.", "Each charge's spin was chosen at a k-point that splits degenerate levels, and in PBEsol unless another came close there, so a higher one may be the true one. At a charge of −1 and −2 it has in effect become Ag on Te's site beside a vacancy of Ag. No barrier to that change was calculated, so a plain vacancy may persist, with other levels. Only the nearest neighbours are listed, so longer bonds may be left out.", "The charges +1 and −1 are stable by 0.03 eV at most, which is within this method's error, so they may not all be stable. In our tests on seven alkali halides, DD-RSH-CAM's gap was within 0.45 eV of the measured one in five, and 0.8 and 1.3 eV too wide in the two fluorides. So this gap may be too wide, and levels may lie nearer one edge or both than is given."]}, "run_times": {"this_property": ["Our DFT code, r²SCAN DFPT permittivity and Born charges with their ground state (8 atoms, 72 k-points, further k-points of its own for the field's response): 64 s on 4 vCPUs (AMD EPYC).", "Our DFT code, RPA@r²SCAN dielectric matrix at one q-point with its ground state (8 atoms, 4 k-points, 817 empty bands, 150 eV screening cutoff): 14 s on 16 vCPUs (AMD EPYC).", "Our DFT code, DD-RSH-CAM single point (8 atoms, 75 k-points): 40 s on 16 vCPUs (AMD EPYC).", "Our DFT code, DD-RSH-CAM's screened stand-in single point with band energies (8 atoms, 75 k-points, bands at 2 k-points): 56 s on 16 vCPUs (AMD EPYC).", "Our DFT code, r²SCAN single point, 2 runs (8 atoms): 11 s (75 k-points) and 11 s (192 k-points) on 4 vCPUs (AMD EPYC).", "Our DFT code, r²SCAN single point with band energies, 2 runs (8 atoms, 75 k-points): 9 s (bands at 3 k-points) and 17 s (bands at 58 k-points) on 4 vCPUs (AMD EPYC).", "Our DFT code, HSE06 single point with band energies (8 atoms, 75 k-points, bands at 2 k-points): 44 s on 16 vCPUs (AMD EPYC).", "Our DFT code, r²SCAN single point with band energies (8 atoms, 147 k-points, bands at 4 k-points): 9 s on 4 vCPUs (AMD EPYC).", "Our DFT code, r²SCAN DFPT Γ-point phonons, permittivity and Born charges with their ground state (8 atoms, 72 k-points, further k-points of its own for the field's response): 36 s on 16 vCPUs (AMD EPYC).", "pydefect, finite-size charge corrections, 29 runs: 2 to 3 s each on 4 vCPUs, summing to 67 s.", "Its runs, timed or not, include those on the perfect crystal, and the semilocal search for the defect's structures."]}}